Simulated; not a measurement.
{"series": "Ions by the loss of allyl from Rh(allyl)ₙ, in the gas", "what_changes": "the number of allyl ligands, n", "about": "These values are gathered from the members' own records, and the series may have further members that aren't given here. A pair of members is compared in the methods that have both. The methods disagree on it if two put it in opposite orders, each by more than any stated margin, and it's otherwise too close to tell if one is within that margin. Signs are counted likewise. A percentage is null where the mean size is within the margin. Agreement between methods doesn't show that they're right.", "quantities": [{"quantity": "the threshold at 0 K of dissociative attachment, with the electron on what is lost, in eV", "methods_and_checks": ["A threshold is the least energy that an electron has to bring for the parts at rest, with no barrier or resonance calculated, and a negative one means that the step gives out energy. Single points in PySCF, in a triple-zeta basis with diffuse functions (quadruple zeta for CCSD(T)), on ωB97X-D3(BJ) structures, with a shared spin–orbit shift and, unless the value is vertical, zero-point energy. A member may never have been made. Each ion has the lowest form that any start reached. Other isomers weren't searched for, and may lie lower. Thresholds of attachment aren't checked against measurements."], "members": [{"member": "e⁻ + Rh(allyl) → Rh + allyl⁻", "note": "The doublet of Rh lies too close to its quartet to be sure of its spin. One determinant may give only part of the spin–orbit lowering of the free Rh, so thresholds that produce it may be too high.", "ωB97M-V": 2.56, "PBE0-D3(BJ)": 2.48, "r²SCAN-D4": 2.65, "B2GP-PLYP-D3(BJ)": 2.83, "CCSD(T)": 2.79}, {"member": "e⁻ + Rh(allyl)2 → Rh(allyl) + allyl⁻", "ωB97M-V": 2.01, "PBE0-D3(BJ)": 2.14, "r²SCAN-D4": 2.3, "B2GP-PLYP-D3(BJ)": 2.09, "CCSD(T)": 2.17}, {"member": "e⁻ + Rh(allyl)3 → Rh(allyl)2 + allyl⁻", "ωB97M-V": 1.55, "PBE0-D3(BJ)": 1.56, "r²SCAN-D4": 1.57, "B2GP-PLYP-D3(BJ)": 2.0}], "agreement": {"margin": 0.05, "all methods": {"on_each_member's_sign": {"agree": 3, "disagree": 0}, "on_each_pair's_order": {"agree": 3, "disagree": 0}}, "PBE0-D3(BJ) against ωB97M-V": {"on_each_member's_sign": {"agree": 3, "disagree": 0}, "on_each_pair's_order": {"agree": 3, "disagree": 0}, "mean_difference": 0.02, "mean_absolute_difference_as_percent_of_the_mean_size": 3.6, "mean_absolute_difference_in_changes_between_members_as_percent_of_their_mean_size": 20.8}, "r²SCAN-D4 against ωB97M-V": {"on_each_member's_sign": {"agree": 3, "disagree": 0}, "on_each_pair's_order": {"agree": 3, "disagree": 0}, "mean_difference": 0.133, "mean_absolute_difference_as_percent_of_the_mean_size": 6.5, "mean_absolute_difference_in_changes_between_members_as_percent_of_their_mean_size": 26.7}, "B2GP-PLYP-D3(BJ) against ωB97M-V": {"on_each_member's_sign": {"agree": 3, "disagree": 0}, "on_each_pair's_order": {"agree": 3, "disagree": 0}, "mean_difference": 0.267, "mean_absolute_difference_as_percent_of_the_mean_size": 13.1, "mean_absolute_difference_in_changes_between_members_as_percent_of_their_mean_size": 36.6}, "CCSD(T) against ωB97M-V": {"on_each_member's_sign": {"agree": 2, "disagree": 0}, "on_each_pair's_order": {"agree": 1, "disagree": 0}, "mean_difference": 0.195, "mean_absolute_difference_as_percent_of_the_mean_size": 8.5, "mean_absolute_difference_in_changes_between_members_as_percent_of_their_mean_size": 12.7}}}, {"quantity": "the threshold at 0 K of dissociative ionisation, in eV", "methods_and_checks": ["A threshold is the least energy that an electron has to bring for the parts at rest, with no barrier or resonance calculated, and a negative one means that the step gives out energy. Single points in PySCF, in a triple-zeta basis with diffuse functions (quadruple zeta for CCSD(T)), on ωB97X-D3(BJ) structures, with a shared spin–orbit shift and, unless the value is vertical, zero-point energy. A member may never have been made. Each ion has the lowest form that any start reached. Other isomers weren't searched for, and may lie lower. The check that follows covers only the members that are marked as within it. On 16 measured thresholds of dissociative ionisation (of halomethanes, three hydrides and three carbonyls), ωB97M-V is off by a mean of 0.25 eV (2.1%), which passes the limit of 3% that was set beforehand, as do its trends."], "members": [{"member": "e⁻ + Rh(allyl) → Rh⁺ + allyl + 2 e⁻", "note": "ωB97M-V is 0.55 eV from CCSD(T) for this value, so the main value is unsure. CCSD(T) is unsure, since its triples move it by 0.84 eV for this value. Its own record has more doubts.", "ωB97M-V": 10.16, "PBE0-D3(BJ)": 10.41, "r²SCAN-D4": 10.7, "B2GP-PLYP-D3(BJ)": 10.69, "CCSD(T)": 10.71}, {"member": "e⁻ + Rh(allyl)2 → Rh(allyl)⁺ + allyl + 2 e⁻", "note": "ωB97M-V is 0.35 eV from CCSD(T) for this value, so the main value is unsure.", "ωB97M-V": 9.33, "PBE0-D3(BJ)": 9.4, "r²SCAN-D4": 9.57, "B2GP-PLYP-D3(BJ)": 9.68, "CCSD(T)": 9.68}, {"member": "e⁻ + Rh(allyl)3 → Rh(allyl)2⁺ + allyl + 2 e⁻", "ωB97M-V": 8.31, "PBE0-D3(BJ)": 8.26, "r²SCAN-D4": 8.24, "B2GP-PLYP-D3(BJ)": 8.56}], "agreement": {"margin": 0.05, "all methods": {"on_each_member's_sign": {"agree": 3, "disagree": 0}, "on_each_pair's_order": {"agree": 3, "disagree": 0}}, "PBE0-D3(BJ) against ωB97M-V": {"on_each_member's_sign": {"agree": 3, "disagree": 0}, "on_each_pair's_order": {"agree": 3, "disagree": 0}, "mean_difference": 0.09, "mean_absolute_difference_as_percent_of_the_mean_size": 1.3, "mean_absolute_difference_in_changes_between_members_as_percent_of_their_mean_size": 16.2}, "r²SCAN-D4 against ωB97M-V": {"on_each_member's_sign": {"agree": 3, "disagree": 0}, "on_each_pair's_order": {"agree": 3, "disagree": 0}, "mean_difference": 0.237, "mean_absolute_difference_as_percent_of_the_mean_size": 3.1, "mean_absolute_difference_in_changes_between_members_as_percent_of_their_mean_size": 33.0}, "B2GP-PLYP-D3(BJ) against ωB97M-V": {"on_each_member's_sign": {"agree": 3, "disagree": 0}, "on_each_pair's_order": {"agree": 3, "disagree": 0}, "mean_difference": 0.377, "mean_absolute_difference_as_percent_of_the_mean_size": 4.1, "mean_absolute_difference_in_changes_between_members_as_percent_of_their_mean_size": 15.1}, "CCSD(T) against ωB97M-V": {"on_each_member's_sign": {"agree": 2, "disagree": 0}, "on_each_pair's_order": {"agree": 1, "disagree": 0}, "mean_difference": 0.45, "mean_absolute_difference_as_percent_of_the_mean_size": 4.6, "mean_absolute_difference_in_changes_between_members_as_percent_of_their_mean_size": 24.1}}}, {"quantity": "the threshold at 0 K of dissociative attachment, with the electron on what remains, in eV", "methods_and_checks": ["A threshold is the least energy that an electron has to bring for the parts at rest, with no barrier or resonance calculated, and a negative one means that the step gives out energy. Single points in PySCF, in a triple-zeta basis with diffuse functions (quadruple zeta for CCSD(T)), on ωB97X-D3(BJ) structures, with a shared spin–orbit shift and, unless the value is vertical, zero-point energy. A member may never have been made. Each ion has the lowest form that any start reached. Other isomers weren't searched for, and may lie lower. Thresholds of attachment aren't checked against measurements."], "members": [{"member": "e⁻ + Rh(allyl) → Rh⁻ + allyl", "note": "One determinant may give only part of the spin–orbit lowering of the free Rh⁻, so thresholds that produce it may be too high.", "ωB97M-V": 2.05, "PBE0-D3(BJ)": 1.97, "r²SCAN-D4": 1.98, "B2GP-PLYP-D3(BJ)": 2.32, "CCSD(T)": 2.13}, {"member": "e⁻ + Rh(allyl)2 → Rh(allyl)⁻ + allyl", "ωB97M-V": 2.4, "PBE0-D3(BJ)": 2.26, "r²SCAN-D4": 2.27, "B2GP-PLYP-D3(BJ)": 2.32, "CCSD(T)": 2.32}, {"member": "e⁻ + Rh(allyl)3 → Rh(allyl)2⁻ + allyl", "ωB97M-V": 0.57, "PBE0-D3(BJ)": 0.53, "r²SCAN-D4": 0.47, "B2GP-PLYP-D3(BJ)": 0.75}], "agreement": {"margin": 0.05, "all methods": {"on_each_member's_sign": {"agree": 3, "disagree": 0}, "on_each_pair's_order": {"agree": 2, "disagree": 0, "too_close_to_tell": 1}}, "PBE0-D3(BJ) against ωB97M-V": {"on_each_member's_sign": {"agree": 3, "disagree": 0}, "on_each_pair's_order": {"agree": 3, "disagree": 0}, "mean_difference": -0.0867, "mean_absolute_difference_as_percent_of_the_mean_size": 5.2, "mean_absolute_difference_in_changes_between_members_as_percent_of_their_mean_size": 5.5}, "r²SCAN-D4 against ωB97M-V": {"on_each_member's_sign": {"agree": 3, "disagree": 0}, "on_each_pair's_order": {"agree": 3, "disagree": 0}, "mean_difference": -0.1, "mean_absolute_difference_as_percent_of_the_mean_size": 6.0, "mean_absolute_difference_in_changes_between_members_as_percent_of_their_mean_size": 3.3}, "B2GP-PLYP-D3(BJ) against ωB97M-V": {"on_each_member's_sign": {"agree": 3, "disagree": 0}, "on_each_pair's_order": {"agree": 2, "disagree": 0, "too_close_to_tell": 1}, "mean_difference": 0.123, "mean_absolute_difference_as_percent_of_the_mean_size": 10.6, "mean_absolute_difference_in_changes_between_members_as_percent_of_their_mean_size": 19.1}, "CCSD(T) against ωB97M-V": {"on_each_member's_sign": {"agree": 2, "disagree": 0}, "on_each_pair's_order": {"agree": 1, "disagree": 0}, "mean_difference": 0.0, "mean_absolute_difference_as_percent_of_the_mean_size": 3.6, "mean_absolute_difference_in_changes_between_members_as_percent_of_their_mean_size": 45.7}}}]}